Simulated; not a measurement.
{"formula": "Tl3Ce2BiS6", "space_group": "C2/m", "property": "magnetic ordering temperature, exchange couplings and magnons", "method": {"name": "r²SCAN+rVV10 fit to collinear orders' energies, with a classical Monte Carlo", "program": "The DFT code and UppASD 6.0.2", "known_error": "Our tests had too few crystals with such spins to give its error."}, "notes": ["These values belong to the calculated collinear order, which may well not be the real one, and another order would have others.", "The couplings are from the energies of collinear orders, with the relaxed crystal held. 16 runs were made, in cells of up to 24 atoms. The k-meshes have 30 to 63 points.", "The Curie–Weiss temperature is much rougher than an ordering temperature, and can have the wrong sign where couplings compete.", "With the same couplings, quantum spins S would have mean-field and Curie–Weiss temperatures (S + 1)/S times as large as these classical ones.", "The remaining notes are on the crystal's structure and ground state.", "r²SCAN leaves the 4f electron of trivalent Ce at the Fermi level, which can make an insulator a metal. A partly filled 4f shell has several states in r²SCAN, and a calculation can end in one that is up to 0.1 eV per atom above the lowest.", "The ground state's two gaps alone don't show whether spin–orbit coupling has inverted the bands.", "Beside the open 4f shell of trivalent Ce, Eu or Yb, the gap in r²SCAN+rVV10 usually opens at the 4f levels, and was 4 to 8 times too narrow in our tests on five oxides.", "With spin–orbit coupling a gap in r²SCAN+rVV10 is usually too narrow, unless the bands are inverted, so it needn't be nearer the real one than the gap without.", "r²SCAN+rVV10 can choose the wrong magnetic order, or give one to a crystal that really has none."], "caution": "Some of these results are doubtful; see the notes after them.", "values": {"neel_temperature_K": null}, "structure": {"cell": {"a": 7.212, "b": 12.489, "c": 7.755, "beta": 108.06}, "sites": [["Tl", "2a", 0, 0, 0], ["Tl", "4g", 0, 0.3323, 0], ["Ce", "4h", 0, 0.1666, 0.5], ["Bi", "2d", 0, 0.5, 0.5], ["S", "4i", 0.2383, 0, 0.7097], ["S", "8j", 0.235, 0.3342, 0.7076]], "relaxed_in": "r²SCAN+rVV10", "starting_structure": "a calculated one from the Alexandria database"}, "ground_state": {"method": "r²SCAN+rVV10", "program": "dft", "energy_above_hull_meV_per_atom": 1, "magnetic_order": "antiferromagnetic", "kind_of_order_is_decided_in_this_method": false}, "notes_on_the_results": {"notes": ["Those differ slightly, which adds to the error of any difference between the runs, and can by itself fail a check.", "The fit is too poor for any of the figures below to be given as a value. Such a misfit comes from couplings of more than two spins, from orbitals that are filled differently in different orders, or from longer couplings than could be fitted.", "They are fitted to E = −Σ J e·e over pairs of unit vectors, so a positive J favours parallel spins. There are 7 couplings, out to 8.3 Å, which take in those of longer bonds. Of the couplings, 3 are too small to tell from none, and taken as none. The fit has no separate term for one bond within that reach, at 8.33 Å, so its coupling is either missing or taken in by others. The fit misses the energies by 0.04 meV per spin, where those energies span 0.39 meV per spin. The spins are Ce 1.0 μB, by the orders' net moments. Spin–orbit coupling is left out, and the functional describes the f moments of Ce badly, so what follows may be far from the truth.", "The chief couplings in meV, each with the first atom's number of such neighbours and how their spins lie: Ce–Ce −0.11 (1 at 4.16 Å, opposed), −0.10 (2 at 4.16 Å, opposed), +0.04 (6 at 7.21 Å, parallel).", "All of one atom's couplings add up to: Ce +0.56 meV. In such a sum each counts as positive where it favours this order. In the model, parallel spins lie 0.31 meV per spin above this order, with the structure held.", "In the model this order is stable against every small turn, so no spiral, canting or other order lies lower.", "In a classical Monte Carlo (UppASD) it orders at 1.2 K, against 2.2 K in mean field. In one direction its order has next to no stiffness, since its layers or chains are hardly coupled or since couplings cancel, and a lone layer or chain of such spins never quite orders. So the Monte Carlo's figure is only an estimate: the temperature at which the order spreads across the finite sample that was simulated, or across one of its layers. Whether and where the real crystal orders would depend on its anisotropy and on quantum fluctuations, which are left out. The Curie–Weiss temperature is −0.24 K for these classical spins.", "Magnons, by UppASD's linear spin-wave theory without anisotropy: their band is 1.4 meV wide, and long waves travel at 0.52 km/s in the fastest direction. The long waves' speed in the slowest direction couldn't be settled.", "The remaining notes are on the crystal's structure and ground state.", "The magnetic order is undecided, since the lowest states are too close to rank with confidence.", "The gap depends on the order: in r²SCAN+rVV10 and on the same k-points, another state, with a net moment of 2.0 μB per formula unit, has a gap that is 0.07 eV narrower."]}, "run_times": {"this_property": ["r²SCAN+rVV10 single point, 11 runs (spin-polarised): from 38 s (12 atoms, 63 k-points) to 3.5 min (24 atoms, 32 k-points) on 16 vCPUs (Intel Xeon), summing to 18 min.", "r²SCAN+rVV10 single point, 5 runs (24 atoms, 32 k-points, spin-polarised): 23 to 37 s each on 16 vCPUs (Intel Xeon), summing to 2.7 min.", "UppASD, classical Heisenberg Monte Carlo temperature scan with the model's ground state and spin waves (2 spins and 9 couplings per cell, supercells of some thousands of spins): 25 s on 16 vCPUs (Intel Xeon).", "Together these used 5.7 vCPU-hours."]}}